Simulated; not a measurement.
{"formula": "TaRuOsAl", "space_group": "F-43m", "property": "band gap", "method": {"name": "HSE06, without phonons or spin–orbit coupling, but for the values that name the coupling", "program": "dft", "known_error": "In our tests on 13 compounds of Ru, Rh or Os without moments, to which it gave under 2.3 eV, HSE06's gap was always wider than the measured one, by 0.35 eV on average."}, "notes": ["The change that spin–orbit coupling makes to the gap is from HSE06 made self-consistent with it."], "caution": "The crystal's structure or ground state is in some doubt; see the notes after the results.", "values": {"band_gap_eV": 0.37, "gap_type": "indirect", "valence_top_at": "Γ", "conduction_bottom_at": "X", "least_direct_gap_eV": 1.05, "least_direct_gap_at": "X", "band_gap_with_spin_orbit_eV": 0.35, "least_direct_gap_with_spin_orbit_eV": 1.0}, "structure": {"cell": {"a": 6.169}, "sites": [["Ta", "4a", 0, 0, 0], ["Ru", "4c", 0.25, 0.25, 0.25], ["Os", "4d", 0.75, 0.75, 0.75], ["Al", "4b", 0.5, 0.5, 0.5]], "relaxed_in": "r²SCAN", "starting_structure": "a calculated one from the Open Quantum Materials Database"}, "ground_state": {"method": "r²SCAN", "program": "dft", "energy_above_hull_meV_per_atom": 0, "band_gap_eV": 0.0, "band_gap_with_spin_orbit_eV": 0.0, "magnetic_order": "none"}, "notes_on_the_results": {"notes": ["The remaining notes are on the crystal's structure and ground state.", "The ground state's bands, in r²SCAN, touch or overlap only slightly, and that functional can close a real gap."]}, "run_times": {"this_property": ["HSE06 single point (4 atoms, 6×6×6 k-mesh): 7 s on 16 vCPUs (Intel Xeon).", "HSE06+SOC single point (4 atoms, 6×6×6 k-mesh): 27 s on 16 vCPUs (Intel Xeon).", "Together these used 9.1 vCPU-minutes."]}}